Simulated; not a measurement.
{"formula": "Fe3Ni8", "space_group": "C2/m", "property": "relaxed structure and formation energy", "method": {"name": "r²SCAN", "program": "dft", "known_error": "On magnetic metals in our tests, it missed measured formation enthalpies by 0.08 eV per atom and volumes by 2% on average. Its competing phases and elements may have used one too. Put on one zero, their energies agreed within 0.13 meV per atom in nine of ten, but about one magnetic run in fifty ended in another state."}, "notes": ["A learned potential took the relaxation's first steps, and DFT finished it. No distortion of lower symmetry was looked for, except any that an order of spins or orbitals brings, so the crystal may be unstable against one.", "The hull is built from a list of measured and predicted phases of these elements, in the same method. Most of those were relaxed by a learned potential and then loosely by DFT, which in a few left the potential's cell as it was.", "In our tests the cohesive energies of 22 transition metals missed by 0.4 eV per atom on average, and a compound carries its elements' errors in proportion.", "The states at the Fermi level are averaged over about 0.1 eV.", "A label such as Fe1 counts that element's sites, in the structure's order.", "The formation energy is relative to ferromagnetic bcc Fe and ferromagnetic fcc Ni.", "Our list of phases has no other structure of this formula, so none was compared.", "r²SCAN puts the magnetic metals Cr, Fe and Co too low in energy beside many of their compounds, so one that has been made can seem unstable, most of all where that element is among its competing phases. In our tests, the formation energies of CoSb, Co₂P, Zr₂Co, HfCo₂, FeGe, FeSi and Cr₃Si lay about 0.1 to 0.2 eV per atom above measured ones, but those of Pt's alloys with Cr or Fe (CrPt₃, FePt, FePt₃ and Fe₃Pt) lay about as far below.", "r²SCAN can give a metal moments that are too large, or that the real one lacks, and can choose the wrong order."], "structure": {"cell": {"a": 7.883, "b": 3.489, "c": 9.021, "beta": 105.44}, "sites": [["Fe", "2a", 0, 0, 0], ["Fe", "4i", 0.0934, 0, 0.6394], ["Ni", "4i", 0.1828, 0, 0.2709], ["Ni", "4i", 0.273, 0, 0.9098], ["Ni", "4i", 0.3654, 0, 0.5484], ["Ni", "4i", 0.4553, 0, 0.1827]], "relaxed_in": "r²SCAN", "before_relaxation": {"source": "a calculated one from the Alexandria database", "space_group": "C2/m", "cell": {"a": 7.938, "b": 3.53, "c": 9.05, "beta": 105.31}, "sites": [["Fe", "2a", 0, 0, 0], ["Fe", "4i", 0.0934, 0, 0.6391], ["Ni", "4i", 0.182, 0, 0.2717], ["Ni", "4i", 0.2725, 0, 0.9092], ["Ni", "4i", 0.3653, 0, 0.5471], ["Ni", "4i", 0.4555, 0, 0.1819]]}}, "values": {"formation_energy_eV_per_atom": -0.095, "energy_above_hull_meV_per_atom": 33, "cohesive_energy_eV_per_atom": 4.75, "band_gap_eV": 0.0, "states_at_fermi_level_per_eV_per_atom": 0.81, "unenhanced_sommerfeld_coefficient_mJ_per_K2_per_mol_of_atoms": 1.92, "density_g_per_cm3": 8.85, "volume_Å3_per_atom": 10.87, "magnetic_order": "ferromagnetic", "kind_of_order_is_decided_in_this_method": true, "net_moment_μB_per_formula_unit": 14.42, "dimensions_of_bonding": 3, "is_polar": false, "nearest_neighbours_Å": {"Fe–Ni": 2.46, "Ni–Ni": 2.46}, "neighbours": {"Fe1": "12 Ni (6 at 2.48, 4 at 2.49 and 2 at 2.50 Å) [cuboctahedron]", "Fe2": "11 Ni at 2.46 to 2.52 Å and 1 Fe at 2.55 Å [cuboctahedron]", "Ni1": "4 Fe (2 at 2.46, 1 at 2.48 and 1 at 2.52 Å) and 8 Ni at 2.47 to 2.53 Å [cuboctahedron]", "Ni2": "4 Fe (1 at 2.47, 2 at 2.48 and 1 at 2.50 Å) and 8 Ni at 2.47 to 2.50 Å [cuboctahedron]", "Ni3": "7 Ni at 2.46 to 2.53 Å and 5 Fe (2 at 2.48, 1 at 2.49 and 2 at 2.51 Å) [cuboctahedron]", "Ni4": "8 Ni at 2.46 to 2.50 Å and 4 Fe (2 at 2.47 and 2 at 2.49 Å) [cuboctahedron]"}, "lowest_mixture_of_other_formulas": [{"formula": "FeNi3", "space_group": "Pm-3m", "share_of_atoms": 0.909, "formation_energy_eV_per_atom": -0.13, "structure_is_from": "the Materials Project"}, {"formula": "FeNi", "space_group": "P4/mmm", "share_of_atoms": 0.091, "formation_energy_eV_per_atom": -0.105, "structure_is_from": "the Materials Project"}], "energy_above_that_mixture_meV_per_atom": 33}, "notes_on_the_results": {"notes": ["The relaxed crystal is itself among the listed phases, one from Alexandria."]}, "run_times": {"relaxation_and_ground_state": ["The learned potential PET-OMat, first guess at the structure, which DFT may not use (11 atoms): 6 s on 4 vCPUs (AMD EPYC).", "r²SCAN single point, 2 runs (11 atoms): 18 s (432 k-points, light settings) and 20 s (100 k-points, spin-polarised) on 4 vCPUs (AMD EPYC).", "r²SCAN single point, 17 runs (spin-polarised): from 10 s (11 atoms, 432 k-points, light settings) to 65 s (44 atoms, 120 k-points, light settings) on 16 vCPUs (AMD EPYC), summing to 8.2 min.", "r²SCAN relaxation, 4 runs (spin-polarised): from 23 s (11 atoms, 405 k-points, 5 steps) to 72 s (22 atoms, 180 k-points, 7 steps) on 16 vCPUs (AMD EPYC), summing to 3.0 min.", "r²SCAN single point, 4 runs (spin-polarised, light settings): from 35 s (11 atoms, 432 k-points) to 1.9 min (22 atoms, 240 k-points) on 16 vCPUs (AMD EPYC), summing to 5.0 min.", "r²SCAN single point with band energies, 2 runs (11 atoms, 800 k-points, spin-polarised): 37 s (bands at 263 k-points) and 42 s (bands at 264 k-points) on 16 vCPUs (AMD EPYC).", "Together these used 4.7 vCPU-hours."]}}